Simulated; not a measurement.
{"formula": "Am2Hf2O7", "space_group": "Fd-3m", "property": "refractive index and optical absorption", "method": {"name": "r²SCAN by independent particles, moved to HSE06's gap, without excitons, local fields, phonons or spin–orbit coupling", "program": "dft", "known_error": "We have no test on magnets, and in our tests on 54 other crystals with direct gaps over 1.2 eV, it missed the refractive index measured below the gap by 3% on average."}, "notes": ["Spin–orbit coupling, which is left out, splits a partly filled f shell, and may change the gap and this spectrum markedly.", "The onsets share the error of HSE06's gap. We have no test on such magnets, and in our tests on four magnetic dioxides of actinides HSE06 missed the measured gap by 0.3 eV on average.", "The remaining notes are on the crystal's structure and ground state.", "Nearly all the compounds of Am from which the hull is built are copies of like elements' compounds, so a missing competing phase is likelier than usual.", "A partly filled 5f shell has several states in r²SCAN, and a calculation can end in one that is up to 0.1 eV per atom above the lowest, with another gap and another ranking of the magnetic orders. In our tests against measurement, r²SCAN bound trivalent americium too weakly, by about 0.8 eV for each Am atom, and tetravalent by 0.4. So it can make americium divalent where it really isn't.", "The ground state's moments on americium are the spins alone, without the orbital moments that spin–orbit coupling brings. In trivalent americium, the usual kind, the orbital moment cancels the spin, so americium may really have no moment.", "r²SCAN puts the filled 5f levels of americium too high and the empty ones too low, so the real gap may be much wider than r²SCAN's, as it was by 1.5 to 2 eV in our tests of three dioxides.", "The ground state's two gaps alone don't show whether spin–orbit coupling has inverted the bands.", "With spin–orbit coupling a gap in r²SCAN is usually too narrow, unless the bands are inverted, so it needn't be nearer the real one than the gap without.", "r²SCAN can choose the wrong magnetic order, or give one to a crystal that really has none."], "caution": "Some of these results are doubtful; see the notes after them.", "structure": {"origin_choice": 2, "cell": {"a": 10.623}, "sites": [["Am", "16c", 0, 0, 0], ["Hf", "16d", 0.5, 0.5, 0.5], ["O", "8a", 0.125, 0.125, 0.125], ["O", "48f", 0.4163, 0.125, 0.125]], "relaxed_in": "r²SCAN", "starting_structure": "a guess, made by putting other elements into another crystal's structure, with its cell estimated from like compounds, by learned potentials and a fit to DFT's volumes"}, "values": {"refractive_index_at_long_wavelengths": 2.07, "electronic_permittivity": 4.3, "refractive_index_at_589_nm": 2.14, "abbe_number": 17, "onset_of_direct_absorption_at_1_per_μm_eV": 3.14, "onset_above_band_gap_eV": 0.16, "onset_of_direct_absorption_at_10_per_μm_eV": 3.25, "direct_absorption_at_589_nm_per_μm": 0, "efficiency_of_an_ideal_solar_cell_0.5_μm_thick_by_direct_absorption_percent": 3.3}, "ground_state": {"method": "r²SCAN", "program": "dft", "energy_above_hull_meV_per_atom": 0, "magnetic_order": "ferromagnetic"}, "notes_on_the_results": {"notes": ["Every transition is moved up by 2.47 eV, which makes the least direct gap 2.97 eV, as in HSE06. That is also its band gap.", "The transition across r²SCAN's least direct gap, at Γ, is forbidden or nearly so: its Kane energy 2|p|²/m is under 0.01 eV. The first transition at that point whose mean Kane energy is 1 eV or more lies 2.89 eV higher.", "Up to 10 eV, the mean ε₂, smoothed by 0.1 eV, has 5 peaks, of which the lowest in energy and the most prominent are 2.4 at 3.3 eV, 2.0 at 3.8 eV, 0.83 at 4.3 eV and 3.0 at 6.4 eV.", "Sunlight (AM1.5G) offers 2.0 mA/cm² above the band gap of 2.97 eV, of which a film 500 nm thick on a mirror, with no reflection at its front, absorbs 1.3. With only the radiative loss of a perfect absorber with that gap, a film's efficiency would be 3.3%. That is as uncertain as the absorption near the edge.", "The shift exceeds the gap that it corrects, so the strength of the absorption near the edge is uncertain. Where that absorption is strong, the index is uncertain too, even at long wavelengths. In a magnet one shift for all transitions is crude, and those within an ion's own shell, which colour many such crystals, are missing. With Am, spin–orbit coupling could lower the edge by anything from almost nothing to about 1.2 eV, and no value from this spectrum is corrected for that. If p, d or f levels of Am form a band edge, spin–orbit coupling mixes them, which can brighten a weak or forbidden transition, though not one that parity forbids. r²SCAN misplaces the f levels of Am, so the transitions from or to them are unreliable."]}, "run_times": {"this_property": ["HSE06 single point with band energies, 2 runs (22 atoms, 3×3×3 k-mesh, bands at 3 k-points, spin-polarised): 3.2 to 3.4 min each on 16 vCPUs (Intel Xeon).", "PBEsol+U single point, 2 runs (22 atoms, 2×2×2 k-mesh, spin-polarised): 14 to 18 s each on 4 vCPUs (Intel Xeon).", "PBEsol+U search for the lowest filling of the orbitals (22 atoms, 2×2×2 k-mesh, spin-polarised, light settings): 18 s on 4 vCPUs (Intel Xeon).", "r²SCAN single point with independent-particle optics, 2 runs (22 atoms, 128 k-points, spin-polarised): 4.3 min (1 k-point for the optics, 97 empty bands) and 63 min (133 empty bands, k·p interpolation between the k-points) on 4 vCPUs (Intel Xeon).", "Together these used 6.3 vCPU-hours."]}}